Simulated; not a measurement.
{"formula": "MgVB14", "space_group": "Imma", "property": "band gap", "method": {"name": "HSE06, without phonons or spin–orbit coupling", "program": "dft", "known_error": "In our tests HSE06 closed several narrow gaps, of up to 0.3 eV, and an optical one of 0.75 eV. A zero can also be false where the real crystal has a lower symmetry."}, "notes": ["The remaining notes are on the crystal's structure and ground state.", "r²SCAN can give a metal moments that are too large, or that the real one lacks, and can choose the wrong order."], "values": {"band_gap_eV": 0.0}, "structure": {"cell": {"a": 5.901, "b": 10.388, "c": 8.081}, "sites": [["Mg", "4e", 0, 0.25, 0.6452], ["V", "4c", 0.25, 0.25, 0.25], ["B", "8h", 0, 0.0845, 0.1751], ["B", "8h", 0, 0.1402, 0.3853], ["B", "8h", 0, 0.1677, 0.9724], ["B", "16j", 0.157, 0.0654, 0.8354], ["B", "16j", 0.2459, 0.0805, 0.0457]], "relaxed_in": "r²SCAN", "starting_structure": "a calculated one from the Alexandria database"}, "ground_state": {"method": "r²SCAN", "program": "dft", "energy_above_hull_meV_per_atom": 88, "band_gap_eV": 0.0, "magnetic_order": "antiferromagnetic"}, "run_times": {"this_property": ["HSE06 single point with band energies (64 atoms, 32 k-points, bands at 8 k-points, spin-polarised): 3.0 min on 32 vCPUs (Intel Xeon).", "HSE06 single point (64 atoms, 32 k-points, spin-polarised): 1.9 min on 32 vCPUs (Intel Xeon).", "Together these used 2.6 vCPU-hours."]}}